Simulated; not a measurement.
{"formula": "CsCuS4", "space_group": "P2_12_12_1", "property": "spin–orbit splittings at the band edges", "method": {"name": "r²SCAN with spin–orbit coupling", "program": "dft", "known_error": "In our tests on 11 semiconductors with no atom heavier than tellurium, r²SCAN's split-off energies were typically 5% under the measured ones (in Carrier and Wei, arXiv:cond-mat/0403409), while its gaps are usually too narrow, and its spin splittings have had only one test against measurement (Sakano et al., arXiv:1205.3005)."}, "notes": ["The bands, and so the gap, were made self-consistent with spin–orbit coupling, with no atom moved.", "Coordinates of k are in the reciprocal axes of the conventional cell.", "The remaining notes are on the crystal's structure and ground state.", "r²SCAN+rVV10 puts Cu's and Ag's filled d levels too high, so such a compound's gap is typically 0.6 to 1.1 eV too narrow, and can close."], "structure": {"cell": {"a": 5.208, "b": 8.713, "c": 13.472}, "sites": [["Cs", "4a", 0.1633, 0.0713, 0.3353], ["Cu", "4a", 0.0338, 0.1423, 0.0623], ["S", "4a", 0.0682, 0.568, 0.9239], ["S", "4a", 0.1212, 0.706, 0.5926], ["S", "4a", 0.1506, 0.3597, 0.8486], ["S", "4a", 0.1818, 0.9007, 0.0963]], "relaxed_in": "r²SCAN+rVV10", "starting_structure": "a measured one from the Crystallography Open Database"}, "values": {"r²SCAN_gap_without_the_coupling_eV": 1.98, "r²SCAN_gap_with_the_coupling_eV": 1.97, "valence_top_at": "near k = (0.38, 0, 0)", "conduction_bottom_at": "near k = (0.48, 0.38, 0)", "valence_spin_splitting_meV": 7, "conduction_spin_splitting_meV": 4}, "ground_state": {"method": "r²SCAN+rVV10", "program": "dft", "energy_above_hull_meV_per_atom": 5, "magnetic_order": "none"}, "notes_on_the_results": {"notes": ["Without the coupling, neither edge is a threefold level that lies clear of the other bands, so no split-off energy is given.", "Spins at the valence edge: the next level's spin isn't opposed to the edge's. The edge and the nearest level with an opposed spin lie 7.2 meV apart. The edge lies 0.151 Å⁻¹ from the zone-boundary point k = (0.5, 0, 0), where time reversal makes them meet, and 52 meV higher than the band there. That is more than the splitting, so the edge has been moved by something else, and no linear coefficient describes it.", "Spins at the conduction edge: the band's two branches lie 3.8 meV apart. The edge lies 0.094 Å⁻¹ from the zone-boundary point k = (0.5, 0.5, 0), where time reversal makes them meet, and 3.5 meV lower than the band there. At that point the level is fourfold, or nearly, so no one linear coefficient describes it."]}, "run_times": {"this_property": ["r²SCAN single point (24 atoms, 16 k-points): 16 s on 4 vCPUs (AMD EPYC).", "r²SCAN single point (24 atoms, 60 k-points): 18 s on 16 vCPUs (AMD EPYC).", "r²SCAN single point with band energies, 3 runs (24 atoms, 16 k-points): from 12 s (bands at 19 k-points) to 35 s (bands at 48 k-points) on 16 vCPUs (AMD EPYC), summing to 64 s.", "r²SCAN+SOC single point with band energies (24 atoms, 16 k-points, with a search for the band edges over many further k-points): 2.9 min on 16 vCPUs (AMD EPYC).", "Together these used 70 vCPU-minutes."]}}